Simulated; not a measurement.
{"formula": "TaVRu2Sb2", "space_group": "Pm", "property": "band gap", "method": {"name": "HSE06, without phonons or spin–orbit coupling, but for the values that name the coupling", "program": "dft", "known_error": "In our tests on 13 compounds of Ru, Rh or Os without moments, to which it gave under 2.3 eV, HSE06's gap was always wider than the measured one, by 0.35 eV on average."}, "notes": ["HSE06's band edges were sought on its k-mesh, at points where the ground state's bands lie at or near their edges, and where its own levels pointed to a narrower gap. So a place that symmetry doesn't fix is usually taken from those bands, and is only rough.", "The change that spin–orbit coupling makes to the gap is from HSE06 made self-consistent with it.", "Coordinates of k are in the reciprocal axes of the conventional cell."], "structure": {"cell": {"a": 8.6, "b": 4.308, "c": 12.899, "beta": 109.45}, "sites": [["Ta", "1a", 0, 0, 0], ["Ta", "1a", 0.2471, 0, 0.4984], ["Ta", "1a", 0.498, 0, -0.0001], ["Ta", "1b", 0.6239, 0.5, 0.7484], ["V", "1a", 0.7481, 0, 0.4966], ["V", "1b", 0.1213, 0.5, 0.7464], ["V", "1b", 0.3746, 0.5, 0.2498], ["V", "1b", 0.8729, 0.5, 0.2499], ["Ru", "1a", 0.1836, 0, 0.8715], ["Ru", "1a", 0.4387, 0, 0.3736], ["Ru", "1a", 0.6873, 0, 0.8746], ["Ru", "1a", 0.9317, 0, 0.3722], ["Ru", "1b", 0.0644, 0.5, 0.1278], ["Ru", "1b", 0.3071, 0.5, 0.624], ["Ru", "1b", 0.5608, 0.5, 0.1269], ["Ru", "1b", 0.8123, 0.5, 0.6209], ["Sb", "1a", 0.125, 0, 0.251], ["Sb", "1a", 0.3716, 0, 0.7489], ["Sb", "1a", 0.6229, 0, 0.2496], ["Sb", "1a", 0.8736, 0, 0.745], ["Sb", "1b", 0.2477, 0.5, 0.9983], ["Sb", "1b", 0.4996, 0.5, 0.4976], ["Sb", "1b", 0.7507, 0.5, 0.0026], ["Sb", "1b", 0.9947, 0.5, 0.4957]], "relaxed_in": "r²SCAN", "starting_structure": "a calculated one from the Open Quantum Materials Database"}, "values": {"band_gap_eV": 1.14, "gap_type": "indirect", "valence_top_at": "zone-boundary point k = (0, 0, 0.5)", "conduction_bottom_at": "zone-boundary point k = (0, 0.5, 0.5)", "least_direct_gap_eV": 1.34, "least_direct_gap_at": "near k = (0, 0.4, 0)", "band_gap_with_spin_orbit_eV": 1.13, "least_direct_gap_with_spin_orbit_eV": 1.21}, "ground_state": {"method": "r²SCAN", "program": "dft", "energy_above_hull_meV_per_atom": 14, "band_gap_eV": 0.48, "band_gap_with_spin_orbit_eV": 0.46, "magnetic_order": "none"}, "run_times": {"this_property": ["HSE06 single point with band energies (24 atoms, 50 k-points, bands at 9 k-points): 66 s on 32 vCPUs (AMD EPYC).", "HSE06 single point with band energies (24 atoms, 12 k-points, bands at 3 k-points): 81 s on 16 vCPUs (Intel Xeon).", "HSE06+SOC single point with band energies (24 atoms, 12 k-points, bands at 3 k-points): 4.5 min on 32 vCPUs (AMD EPYC).", "Together these used 3.4 vCPU-hours."]}}